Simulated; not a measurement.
{"material": "amorphous SiO₂/largely crystalline HfO₂ with an oxide layer of 50% La and 50% Pa", "family": "dipole layers between amorphous silica and largely crystalline hafnia", "design": {"dopant": "La", "codopant": "Pa", "share": 50}, "added_cations_1e14_per_cm2": {"La": 3.63, "Pa": 3.63}, "method": "Learned potentials made this structure. NEP89 quenched the two films, and PET-MAD relaxed them, and then, with every mass set to 25 u, melted the middle of the stack at 5000 K, held it at 3200 K for 4.5 ps, cooled it to 1400 K in 9 ps and then to 100 K, and relaxed it. r²SCAN at 500 eV (PAW, Γ point, dipole correction) then relaxed it for up to 12 steps, towards 0.12 eV/Å. Atoms tagged 0 stayed where the potentials put them, and those tagged 2 moved as one body. The undoped stacks' and crystalline oxides' values were calculated beforehand in the DFT code, with the same PAW files. A threshold shift is the vacuum step of a blank, which is the same stack with a layer of HfO₂, less this stack's.", "check_against_measurements": "This method missed its check: for six elements, differences between mean shifts were 0.32 V off, where 0.25 was allowed and predicting no change gives 0.44. That supports a large change's direction, and not its size. The other quantities are unchecked. No measured shift was compared for Pa.", "limits": "There is no silicon channel, gate metal or fixed charge, and the layer was put at the interface by hand. The potentials have no explicit long-range electrostatics. PET-MAD's energies favour large dipoles more than r²SCAN's do, so it probably exaggerates differences between layers. The slab's free faces can set its gap. The melt's height is fixed by an assumed volume for each oxide, which the added thickness mostly repeats.", "note": "This is one small glass. Its step scatters from glass to glass by 0.6 to 1.2 V, depending on the layer, so only the mean of many is a prediction. A state's shares are as the DFT code divides it among the atoms, and another division would give other shares.", "zero_of_the_shifts": "The blank only adds HfO₂ to HfO₂, which should shift nothing, yet its vacuum step lies 0.26 ± 0.05 V from that of the stack with no layer, for an unknown cause. So the zero of these shifts is unsure by about that much, and those from the blank were mostly more negative than the measured ones.", "threshold_shift_of_all_cells_V": {"mean": -0.387, "standard_error": 0.07, "cells": 128, "mean_from_the_stack_with_no_layer": -0.122}, "r2SCAN": {"vacuum_step_hafnia_less_silica_eV": -1.327, "slab_gap_eV": 3.085, "highest_filled_state_shares": {"O": 0.96, "Si": 0.0, "Hf": 0.04, "La": 0.0, "Pa": 0.0}, "lowest_empty_state_shares": {"O": 0.1, "Si": 0.0, "Hf": 0.0, "La": 0.01, "Pa": 0.89}, "threshold_shift_V": 0.56, "largest_force_left_eV_per_angstrom": 0.11, "dopants": {"La": {"effective_coordination_number": 6.45, "oxygen_bond_angstrom": 2.493, "share_of_its_oxygens_on_Si": 0.48, "share_of_its_oxygens_on_Hf": 0.52}, "Pa": {"effective_coordination_number": 5.6, "oxygen_bond_angstrom": 2.18, "share_of_its_oxygens_on_Si": 0.33, "share_of_its_oxygens_on_Hf": 0.48}}, "Si_O_Si_bridges": 40, "oxygens_on_one_Si": 16, "O_O_bonds": 0}, "structure_from_the_learned_potentials": {"cell_angstrom": [10.5, 10.5, 30.0], "elements": "O Si Si O O Si Si O O Si O O O O O O Si Si O O O O O Si O O O O O Si O O Si Si Si O O O O O Si O Si O O Si O Si O O O O O O Si Si Si O Si O Si O O O O O Si Si Si O O O O O Hf O O O O O Hf O Hf O Hf O O O O Hf O O O O O Hf O Hf Hf O Hf O O Hf Hf O O O O Hf O O Hf O O Hf Hf O Hf Hf O Hf Hf O O O Hf O O O O Hf O Hf O O Hf Hf O O O O O O O La Pa La O Pa Pa O O La O Pa O O O O O O O O O O La O", "tags": "100010010110110111110011000011111010011100101100100110011100101100100111222212212121221211222221122221211212112212211212111111212112211222111111111111111111111111111111", "positions_angstrom": [[9.69, 3.663, 9.839], [0.858, 0.258, 6.692], [0.683, 7.931, 6.344], [0.767, 7.976, 7.974], [5.355, 3.178, 12.341], [5.648, 7.048, 6.598], [1.409, 3.101, 6.757], [2.839, 6.891, 13.376], [6.904, 7.275, 5.546], [1.242, 2.95, 12.481], [3.218, 8.564, 16.132], [8.52, 2.298, 8.219], [4.282, 1.364, 13.955], [6.428, 9.857, 12.264], [2.857, 6.079, 8.064], [0.857, 1.557, 13.212], [0.644, 6.36, 17.301], [6.964, 3.031, 12.401], [9.103, 8.377, 10.358], [0.278, 8.433, 12.379], [10.346, 3.455, 6.499], [1.143, 9.414, 5.81], [8.59, 0.418, 15.871], [9.953, 9.338, 11.39], [4.306, 6.373, 5.943], [8.108, 4.556, 6.998], [7.948, 8.412, 7.631], [8.141, 2.042, 5.746], [9.149, 0.021, 12.122], [8.188, 3.02, 9.645], [7.278, 2.154, 13.737], [1.924, 8.039, 9.898], [3.953, 6.793, 12.181], [8.178, 8.204, 6.01], [6.048, 8.739, 11.168], [1.36, 10.481, 8.215], [1.685, 6.778, 5.816], [1.366, 2.822, 10.889], [6.295, 9.315, 9.65], [2.397, 9.838, 13.716], [8.206, 0.493, 6.3], [6.148, 6.028, 7.747], [4.195, 2.927, 13.49], [6.993, 0.261, 7.395], [0.05, 4.009, 12.842], [1.298, 0.39, 14.229], [1.627, 2.932, 8.344], [8.802, 3.104, 6.823], [0.307, 10.08, 10.25], [5.395, 8.51, 7.328], [6.852, 3.969, 9.249], [7.771, 4.43, 12.716], [3.387, 6.092, 10.798], [9.749, 0.4, 6.814], [2.838, 5.842, 6.47], [0.842, 3.689, 9.63], [8.435, 6.947, 10.595], [7.014, 7.363, 11.333], [6.639, 9.308, 8.063], [1.596, 1.596, 6.124], [9.306, 5.04, 12.828], [2.412, 4.269, 6.184], [4.582, 8.209, 11.59], [7.662, 2.39, 11.052], [9.667, 7.594, 5.821], [8.064, 9.692, 5.305], [2.328, 6.455, 9.597], [0.899, 9.18, 9.065], [7.376, 5.182, 8.315], [8.293, 6.161, 9.204], [9.352, 6.038, 11.556], [1.17, 5.275, 9.736], [4.646, 6.588, 22.884], [4.315, 8.338, 24.694], [3.167, 10.088, 24.269], [7.124, 4.838, 24.648], [8.849, 2.252, 19.769], [9.568, 8.341, 24.692], [7.167, 10.092, 22.689], [1.696, 5.698, 16.295], [0.503, 1.338, 23.162], [1.035, 3.73, 18.778], [5.76, 4.838, 23.17], [8.472, 7.365, 19.196], [3.17, 3.088, 24.266], [1.872, 4.844, 24.645], [4.182, 4.48, 17.332], [7.173, 6.582, 22.687], [3.428, 2.703, 19.32], [10.177, 8.39, 18.962], [4.643, 3.088, 22.876], [4.641, 10.091, 22.884], [9.894, 6.592, 22.879], [1.871, 1.338, 24.635], [9.568, 4.844, 24.695], [1.855, 10.026, 20.522], [8.294, 8.451, 13.869], [8.423, 6.589, 24.272], [5.758, 1.341, 23.173], [9.566, 1.334, 24.69], [8.421, 3.09, 24.277], [3.016, 8.267, 20.898], [1.918, 3.092, 22.682], [1.854, 3.258, 20.56], [4.637, 4.749, 19.238], [7.173, 3.089, 22.69], [9.781, 5.489, 17.434], [9.894, 3.092, 22.886], [1.129, 1.365, 20.977], [7.292, 9.716, 17.072], [9.887, 10.089, 22.874], [7.126, 8.338, 24.64], [9.531, 3.5, 18.412], [1.918, 10.086, 22.681], [1.922, 6.588, 22.682], [7.296, 3.085, 20.588], [7.302, 6.423, 20.558], [4.312, 1.343, 24.694], [10.404, 0.233, 16.814], [3.17, 6.588, 24.27], [0.74, 4.912, 21.11], [4.601, 8.304, 19.574], [2.115, 6.46, 20.582], [5.97, 8.025, 20.939], [5.985, 1.459, 20.938], [1.819, 0.949, 15.698], [0.508, 4.843, 23.167], [3.253, 4.795, 20.753], [1.874, 8.34, 24.639], [6.187, 6.196, 18.783], [0.455, 8.453, 20.875], [8.421, 10.088, 24.271], [7.124, 1.343, 24.649], [7.731, 6.016, 17.435], [9.038, 9.829, 18.104], [4.314, 4.834, 24.689], [0.507, 8.342, 23.164], [5.756, 8.34, 23.17], [7.946, 3.936, 17.198], [3.65, 10.229, 19.638], [6.004, 4.851, 21.048], [6.842, 1.117, 17.793], [6.042, 3.271, 18.971], [0.164, 7.885, 16.897], [0.988, 10.0, 18.654], [3.975, 6.148, 15.518], [7.862, 0.011, 13.774], [0.764, 7.663, 14.297], [1.008, 6.723, 18.874], [6.968, 6.843, 14.102], [4.056, 10.061, 15.174], [5.179, 6.017, 12.974], [9.268, 5.942, 14.157], [6.293, 2.866, 16.132], [4.432, 3.789, 14.833], [5.1, 1.191, 18.945], [8.363, 4.787, 19.884], [0.061, 9.998, 14.791], [7.656, 7.762, 16.458], [6.243, 10.398, 15.385], [3.66, 6.623, 19.074], [2.699, 3.386, 13.018], [4.266, 1.393, 16.941], [6.493, 5.538, 15.769], [10.379, 2.136, 17.131], [5.63, 9.338, 18.177], [2.405, 2.998, 16.963], [5.401, 8.02, 14.685]]}, "structure_after_r2SCAN": {"cell_angstrom": [10.5, 10.5, 30.0], "elements": "O Si Si O O Si Si O O Si O O O O O O Si Si O O O O O Si O O O O O Si O O Si Si Si O O O O O Si O Si O O Si O Si O O O O O O Si Si Si O Si O Si O O O O O Si Si Si O O O O O Hf O O O O O Hf O Hf O Hf O O O O Hf O O O O O Hf O Hf Hf O Hf O O Hf Hf O O O O Hf O O Hf O O Hf Hf O Hf Hf O Hf Hf O O O Hf O O O O Hf O Hf O O Hf Hf O O O O O O O La Pa La O Pa Pa O O La O Pa O O O O O O O O O O La O", "tags": "100010010110110111110011000011111010011100101100100110011100101100100111222212212121221211222221122221211212112212211212111111212112211222111111111111111111111111111111", "positions_angstrom": [[9.683, 3.673, 9.832], [0.858, 0.258, 6.692], [0.683, 7.931, 6.344], [0.767, 7.976, 7.974], [5.355, 3.103, 12.314], [5.648, 7.048, 6.598], [1.409, 3.101, 6.757], [2.866, 6.798, 13.325], [6.904, 7.275, 5.546], [1.241, 2.892, 12.447], [3.114, 8.419, 16.018], [8.52, 2.298, 8.219], [4.247, 1.247, 13.892], [6.452, 9.808, 12.27], [2.857, 6.079, 8.064], [0.884, 1.494, 13.185], [0.632, 6.239, 17.201], [6.967, 2.979, 12.369], [9.12, 8.345, 10.326], [0.258, 8.376, 12.343], [10.346, 3.455, 6.499], [1.143, 9.414, 5.81], [8.586, 0.298, 15.826], [9.957, 9.305, 11.363], [4.306, 6.373, 5.943], [8.108, 4.556, 6.998], [7.948, 8.412, 7.631], [8.141, 2.042, 5.746], [9.146, -0.007, 12.079], [8.188, 3.02, 9.635], [7.301, 2.097, 13.699], [1.924, 8.027, 9.896], [3.995, 6.736, 12.144], [8.178, 8.204, 6.01], [6.069, 8.702, 11.16], [1.36, 10.481, 8.215], [1.685, 6.778, 5.816], [1.34, 2.777, 10.86], [6.308, 9.298, 9.652], [2.422, 9.737, 13.652], [8.206, 0.493, 6.3], [6.148, 6.028, 7.747], [4.182, 2.809, 13.444], [6.993, 0.261, 7.395], [0.052, 3.95, 12.849], [1.323, 0.29, 14.159], [1.627, 2.932, 8.344], [8.802, 3.104, 6.823], [0.314, 10.074, 10.251], [5.395, 8.51, 7.328], [6.852, 3.969, 9.249], [7.768, 4.378, 12.681], [3.415, 6.057, 10.765], [9.749, 0.4, 6.814], [2.838, 5.842, 6.47], [0.834, 3.685, 9.621], [8.456, 6.916, 10.591], [7.039, 7.335, 11.326], [6.639, 9.308, 8.063], [1.596, 1.596, 6.124], [9.304, 4.981, 12.816], [2.412, 4.269, 6.184], [4.601, 8.165, 11.566], [7.661, 2.346, 11.021], [9.667, 7.594, 5.821], [8.064, 9.692, 5.305], [2.33, 6.445, 9.592], [0.899, 9.18, 9.065], [7.376, 5.182, 8.315], [8.308, 6.145, 9.198], [9.356, 5.996, 11.559], [1.173, 5.268, 9.746], [4.672, 6.455, 22.794], [4.342, 8.204, 24.605], [3.193, 9.955, 24.179], [7.15, 4.705, 24.559], [8.896, 2.146, 19.713], [9.595, 8.208, 24.602], [7.193, 9.958, 22.599], [1.683, 5.57, 16.194], [0.529, 1.205, 23.073], [1.052, 3.609, 18.683], [5.786, 4.704, 23.08], [8.474, 7.242, 19.123], [3.196, 2.954, 24.177], [1.898, 4.71, 24.555], [4.187, 4.348, 17.265], [7.199, 6.449, 22.597], [3.43, 2.537, 19.227], [10.177, 8.262, 18.879], [4.669, 2.955, 22.786], [4.668, 9.958, 22.794], [9.92, 6.458, 22.789], [1.897, 1.205, 24.545], [9.594, 4.71, 24.606], [1.859, 9.882, 20.442], [8.255, 8.413, 13.844], [8.449, 6.455, 24.182], [5.784, 1.207, 23.084], [9.592, 1.201, 24.601], [8.447, 2.956, 24.187], [3.015, 8.11, 20.806], [1.944, 2.959, 22.593], [1.857, 3.114, 20.462], [4.649, 4.615, 19.168], [7.199, 2.956, 22.601], [9.779, 5.36, 17.346], [9.92, 2.959, 22.797], [1.146, 1.225, 20.895], [7.279, 9.594, 16.999], [9.914, 9.955, 22.784], [7.153, 8.205, 24.551], [9.55, 3.366, 18.317], [1.944, 9.952, 22.592], [1.948, 6.454, 22.592], [7.314, 2.96, 20.498], [7.308, 6.303, 20.473], [4.338, 1.21, 24.605], [10.418, 0.092, 16.736], [3.196, 6.454, 24.18], [0.744, 4.771, 21.012], [4.588, 8.154, 19.489], [2.106, 6.315, 20.482], [5.972, 7.893, 20.84], [6.006, 1.349, 20.853], [1.866, 0.785, 15.64], [0.535, 4.709, 23.078], [3.256, 4.652, 20.662], [1.9, 8.207, 24.549], [6.179, 6.07, 18.707], [0.465, 8.316, 20.786], [8.447, 9.954, 24.181], [7.15, 1.209, 24.56], [7.731, 5.857, 17.376], [9.037, 9.676, 18.006], [4.34, 4.701, 24.6], [0.533, 8.209, 23.074], [5.782, 8.206, 23.081], [7.949, 3.784, 17.114], [3.685, 10.09, 19.629], [6.027, 4.715, 20.96], [6.862, 0.948, 17.783], [6.035, 3.105, 18.891], [0.156, 7.76, 16.788], [0.999, 9.866, 18.571], [3.976, 6.036, 15.478], [7.907, -0.032, 13.743], [0.821, 7.597, 14.247], [1.006, 6.601, 18.768], [7.0, 6.786, 14.134], [4.072, 9.911, 15.134], [5.232, 5.995, 12.953], [9.243, 5.878, 14.151], [6.281, 2.694, 16.067], [4.4, 3.654, 14.802], [5.094, 1.047, 18.897], [8.343, 4.669, 19.73], [0.043, 9.938, 14.688], [7.652, 7.604, 16.37], [6.246, 10.349, 15.316], [3.654, 6.476, 18.981], [2.71, 3.319, 12.957], [4.282, 1.234, 16.88], [6.492, 5.411, 15.693], [10.4, 1.987, 17.058], [5.57, 9.184, 18.031], [2.426, 2.868, 16.867], [5.386, 7.963, 14.722]]}, "run_times": ["melt and quench of 2 cells with the learned potential PET-MAD, 64 runs (168 atoms): 1,933 to 6,230 s each on 4 vCPUs (AMD EPYC, Intel Xeon).", "r²SCAN relaxation, 128 runs (168 atoms): 371 to 2,107 s each on 16 vCPUs (AMD EPYC, Intel Xeon).", "HSE06 single point, 4 runs (168 atoms): 621 to 896 s each on 16 vCPUs (AMD EPYC, Intel Xeon)."]}